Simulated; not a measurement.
{"formula": "CsEr2Ag3Te5", "space_group": "Cmcm", "property": "phonon spectrum", "method": {"name": "harmonic phonons by finite displacements in r²SCAN+rVV10", "program": "Our DFT code for the forces and phonopy 4.13 for the interpolation, with our own scripts for the force constants and sums", "known_error": "In our tests of r²SCAN on insulators without moments, the highest optical frequency at Γ, without any longitudinal shift, was typically 1.3% from the measured one (91 crystals) and the entropy at 298 K 1.2% (62), with nine in ten within about 6 and 4%, but one soft polar mode was 30% too low."}, "notes": ["The force constants are from frozen waves at 6 distinct wavevectors, on a superlattice that is at least 8 Å across.", "The LO–TO splitting is from Born charges and ε∞ found by perturbation theory in our DFT code with r²SCAN.", "The optical frequencies at Γ are without the shift of the longitudinal modes.", "On a superlattice under 10 Å across the displacements may be off by 5% or more, since it has few of the long waves on which they rest.", "The sums over the modes are given whether or not the crystal survives to each temperature, and leave out anharmonicity and thermal expansion.", "The sums also lack the part of the 4f electrons that are held in the core.", "An instability between the calculated wavevectors could be missed, as could a weak one to a uniform strain.", "The Debye temperature is that of a Debye spectrum with the same mean frequency, and can lie far from the usual one, which rests on the sound waves.", "The dispersion's lines are in the reciprocal axes of the conventional cell, and run from Γ up to the wave that doubles the primitive cell. A point with * is interpolated, which is least sure for the lowest branches, and can make a real mode imaginary. At ζ = 0 the longitudinal modes have their shift for that direction. On a superlattice under 10 Å across, a low mode with * can be off by half or more, as one was in our test of HfVGe.", "Wavevectors q are in the reciprocal axes of the conventional cell. After ≡ comes the shortest equivalent one.", "Our tests of these vibrations against measurement had no crystal with a partly filled 4f shell in the core.", "The values leave out spin–orbit coupling.", "The remaining notes are on the crystal's structure and ground state.", "Er is calculated as trivalent, with its 4f electrons held in the core, so their moment and levels are left out. Its PAW file is pslibrary's, regenerated with an added f projector that was set by agreement with VASP.", "r²SCAN+rVV10 puts Cu's and Ag's filled d levels too high, so such a compound's gap is typically 0.6 to 1.1 eV too narrow, and can close.", "With spin–orbit coupling a gap in r²SCAN+rVV10 is usually too narrow, so it needn't be nearer the real one than the gap without.", "The ground state's values with spin–orbit coupling are our DFT code's without it, plus the changes that VASP finds in r²SCAN, since our DFT code can't add it with our PAW files that hold 4f electrons in the core."], "caution": "The crystal's structure or ground state is in some doubt; see the notes after the results.", "structure": {"cell": {"a": 4.497, "b": 16.239, "c": 18.397}, "sites": [["Cs", "4c", 0, 0.0558, 0.25], ["Ag", "4c", 0, 0.3403, 0.25], ["Ag", "8f", 0, 0.4194, 0.5355], ["Er", "8f", 0, 0.1935, 0.5947], ["Te", "4c", 0, 0.7425, 0.25], ["Te", "8f", 0, 0.1774, 0.0706], ["Te", "8f", 0, 0.4334, 0.1187]], "relaxed_in": "r²SCAN+rVV10", "starting_structure": "a measured one from the Crystallography Open Database"}, "values": {"has_imaginary_modes": false, "highest_frequency_cm-1": 155, "optical_frequencies_at_gamma_cm-1": [24, 25, 27, 30, 34, 36, 36, 37, 38, 38, 49, 50, 52, 53, 55, 56, 57, 59, 62, 63, 63, 64, 64, 66, 72, 75, 76, 79, 79, 84, 85, 93, 94, 96, 97, 97, 98, 109, 112, 116, 116, 119, 120, 123, 126, 126, 126, 126, 129, 129, 130, 130, 130, 134, 135, 138, 142, 145, 146, 146, 147, 148, 149], "highest_longitudinal_frequency_at_gamma_cm-1": 155, "frequencies_at_zone_boundary_cm-1": {"q = (0, 0, 1/2)": [14, 14, 15, 15, 27, 27, 32, 32, 35, 35, 37, 37, 42, 42, 51, 51, 52, 52, 57, 57, 60, 60, 62, 62, 64, 64, 73, 73, 75, 75, 79, 79, 84, 84, 94, 94, 96, 96, 98, 98, 109, 109, 119, 119, 121, 121, 125, 125, 126, 126, 129, 129, 130, 130, 131, 131, 136, 136, 144, 144, 146, 146, 146, 146, 151, 151], "q = (1, 0, 0) ≡ (0, 1, 0)": [21, 27, 28, 28, 29, 30, 33, 33, 34, 37, 37, 45, 46, 53, 53, 53, 53, 57, 60, 60, 61, 61, 62, 62, 63, 65, 68, 71, 73, 75, 76, 79, 79, 85, 92, 94, 96, 96, 97, 97, 107, 110, 110, 115, 117, 119, 121, 126, 126, 126, 128, 130, 130, 130, 131, 135, 136, 139, 143, 144, 144, 146, 146, 149, 153, 155], "q = (1, 0, 1/2) ≡ (0, 1, 1/2)": [24, 24, 28, 28, 30, 30, 34, 34, 36, 36, 39, 39, 49, 49, 53, 53, 55, 55, 58, 58, 61, 61, 62, 62, 67, 67, 70, 70, 72, 72, 77, 77, 82, 82, 94, 94, 96, 96, 97, 97, 106, 106, 115, 115, 117, 117, 126, 126, 126, 126, 126, 126, 130, 130, 134, 134, 136, 136, 144, 144, 146, 146, 148, 148, 154, 154], "q = (1/2, 1/2, 0)": [29, 31, 32, 38, 39, 41, 42, 44, 46, 48, 49, 49, 51, 53, 53, 56, 57, 59, 59, 59, 61, 61, 62, 65, 66, 70, 73, 76, 76, 82, 84, 88, 89, 90, 91, 93, 103, 105, 105, 106, 109, 109, 113, 114, 118, 121, 125, 125, 125, 125, 128, 129, 129, 130, 136, 138, 140, 140, 142, 144, 145, 146, 146, 147, 148, 148], "q = (1/2, 1/2, 1/2)": [30, 30, 34, 34, 42, 42, 43, 43, 47, 47, 49, 49, 53, 53, 54, 54, 54, 54, 59, 59, 61, 61, 63, 63, 70, 70, 75, 75, 77, 77, 87, 87, 89, 89, 92, 92, 104, 104, 106, 106, 108, 108, 113, 113, 120, 120, 125, 125, 127, 127, 127, 127, 130, 130, 137, 137, 140, 140, 144, 144, 145, 145, 146, 146, 148, 148]}, "dispersion_cm-1": {"(ζ, 0, 0)": {"ζ = 0": [0, 0, 0, 24, 25, 27, 30, 34, 36, 36, 37, 38, 38, 49, 50, 52, 53, 55, 56, 57, 59, 62, 63, 63, 64, 64, 66, 72, 75, 76, 79, 79, 84, 85, 93, 94, 96, 97, 97, 109, 111, 112, 116, 116, 119, 120, 123, 126, 126, 127, 129, 129, 130, 130, 130, 134, 135, 138, 142, 143, 145, 146, 147, 148, 149, 155], "ζ = 1/2*": [29, 29, 36, 39, 40, 42, 42, 43, 44, 45, 48, 48, 52, 52, 53, 54, 55, 59, 59, 60, 62, 63, 63, 64, 66, 72, 73, 75, 76, 82, 83, 89, 89, 90, 91, 93, 103, 105, 105, 105, 107, 110, 112, 115, 118, 122, 124, 125, 126, 126, 128, 129, 130, 130, 136, 138, 139, 140, 142, 144, 145, 146, 146, 147, 148, 148], "ζ = 1": [21, 27, 28, 28, 29, 30, 33, 33, 34, 37, 37, 45, 46, 53, 53, 53, 53, 57, 60, 60, 61, 61, 62, 62, 63, 65, 68, 71, 73, 75, 76, 79, 79, 85, 92, 94, 96, 96, 97, 97, 107, 110, 110, 115, 117, 119, 121, 126, 126, 126, 128, 130, 130, 130, 131, 135, 136, 139, 143, 144, 144, 146, 146, 149, 153, 155]}, "(0, ζ, 0)": {"ζ = 0": [0, 0, 0, 24, 25, 27, 30, 34, 36, 36, 37, 38, 38, 49, 50, 52, 53, 55, 56, 57, 59, 62, 63, 63, 64, 64, 67, 72, 75, 78, 79, 79, 85, 86, 93, 94, 96, 97, 97, 98, 109, 112, 116, 116, 119, 120, 123, 126, 126, 127, 127, 129, 129, 130, 130, 134, 135, 138, 142, 145, 145, 146, 146, 147, 148, 154], "ζ = 1/2*": [15, 16, 25, 26, 29, 29, 29, 33, 34, 35, 36, 44, 45, 50, 50, 52, 53, 54, 56, 59, 59, 61, 63, 63, 63, 65, 69, 70, 73, 77, 81, 82, 83, 85, 90, 94, 96, 97, 97, 97, 107, 111, 113, 115, 118, 120, 122, 126, 126, 126, 128, 130, 130, 130, 130, 135, 136, 139, 141, 143, 146, 146, 146, 148, 150, 155], "ζ = 1": [21, 27, 28, 28, 29, 30, 33, 33, 34, 37, 37, 45, 46, 53, 53, 53, 53, 57, 60, 60, 61, 61, 62, 62, 63, 65, 68, 71, 73, 75, 76, 79, 79, 85, 92, 94, 96, 96, 97, 97, 107, 110, 110, 115, 117, 119, 121, 126, 126, 126, 128, 130, 130, 130, 131, 135, 136, 139, 143, 144, 144, 146, 146, 149, 153, 155]}, "(0, 0, ζ)": {"ζ = 0": [0, 0, 0, 24, 25, 27, 30, 34, 36, 36, 37, 38, 38, 49, 50, 52, 53, 55, 56, 57, 59, 62, 63, 63, 64, 65, 66, 72, 75, 76, 79, 80, 84, 85, 93, 94, 96, 97, 97, 98, 110, 112, 116, 119, 120, 123, 126, 126, 127, 127, 129, 129, 130, 130, 130, 132, 134, 138, 142, 145, 146, 146, 147, 148, 149, 153], "ζ = 1/4*": [7, 8, 14, 20, 21, 29, 33, 33, 36, 36, 36, 37, 38, 47, 51, 52, 52, 53, 56, 58, 59, 61, 62, 62, 63, 65, 71, 72, 75, 77, 78, 80, 84, 85, 93, 94, 96, 97, 97, 98, 109, 110, 118, 119, 120, 122, 125, 125, 127, 127, 129, 130, 130, 130, 130, 133, 133, 137, 142, 145, 145, 146, 146, 147, 150, 152], "ζ = 1/2": [14, 14, 15, 15, 27, 27, 32, 32, 35, 35, 37, 37, 42, 42, 51, 51, 52, 52, 57, 57, 60, 60, 62, 62, 64, 64, 73, 73, 75, 75, 79, 79, 84, 84, 94, 94, 96, 96, 98, 98, 109, 109, 119, 119, 121, 121, 125, 125, 126, 126, 129, 129, 130, 130, 131, 131, 136, 136, 144, 144, 146, 146, 146, 146, 151, 151]}}, "density_of_states": {"bin_width_cm-1": 10, "percent_of_modes": [0, 0, 3, 7, 9, 10, 9, 8, 6, 4, 5, 6, 11, 9, 11, 2]}, "mean_frequency_cm-1": 89, "mean_frequency_by_element_cm-1": {"Cs": 60, "Ag": 77, "Er": 85, "Te": 104}, "debye_temperature_of_the_mean_frequency_K": 172, "widest_gap_cm-1": 0, "zero_point_energy_meV_per_atom": 16.6, "vibrational_free_energy_meV_per_atom": {"50 K": 15, "100 K": 6, "200 K": -28, "298 K": -73, "600 K": -256, "1000 K": -559}, "vibrational_entropy_J_per_K_mol_atoms": {"50 K": 10.6, "100 K": 23.4, "200 K": 39.3, "298 K": 49.0, "600 K": 66.2, "1000 K": 78.9}, "isochoric_heat_capacity_J_per_K_mol_atoms": {"50 K": 14.9, "100 K": 21.4, "200 K": 24.0, "298 K": 24.5, "600 K": 24.8, "1000 K": 24.9}, "isochoric_specific_heat_at_298_K_J_per_g_K": 0.189, "mean_on_site_force_constant_N_per_m": {"Cs": 31, "Ag": 46, "Er": 83, "Te": 93}, "rms_displacement_along_one_axis_at_298_K_Å": {"Cs": 0.14, "Ag": 0.152, "Er": 0.113, "Te": 0.112}, "rms_displacement_along_one_axis_at_0_K_Å": {"Cs": 0.048, "Ag": 0.051, "Er": 0.039, "Te": 0.04}, "rms_displacement_by_axis_at_298_K_Å": {"Cs": {"a": 0.144, "b": 0.138, "c": 0.139}, "Ag": {"a": 0.149, "b": 0.144, "c": 0.161}, "Er": {"a": 0.111, "b": 0.119, "c": 0.109}, "Te": {"a": 0.113, "b": 0.112, "c": 0.111}}}, "ground_state": {"method": "r²SCAN+rVV10", "program": "our DFT code", "energy_above_hull_meV_per_atom": 0, "magnetic_order_without_4f_moments": "none"}, "notes_on_the_results": {"notes": ["The zone's boundary is listed only where a wave doubles the cell. The softest mode there has 44% of its kinetic energy on Te, 25% on Er and 23% on Ag, and moves the atoms mostly along a.", "The spectrum has no gap wider than 6 cm⁻¹.", "The remaining notes are on the crystal's structure and ground state.", "The ground state's band edges weren't searched for again with spin–orbit coupling, so its gap with that may be too wide."]}, "run_times": {"this_property": ["Our DFT code, r²SCAN+rVV10 single point, 91 runs: from 26 s (22 atoms, 56 k-points) to 4.9 min (44 atoms, 28 k-points) on 16 vCPUs, summing to 3.3 h.", "Our DFT code, r²SCAN DFPT permittivity and Born charges with their ground state (22 atoms, 40 k-points, 144-point k-mesh for the field's response in a reduced basis): 22 min on 16 vCPUs (Intel Xeon).", "phonopy, phonon spectrum and thermal properties from given force constants (22 atoms): 8 s on 4 vCPUs (Intel Xeon).", "phonopy, phonon density of states from given force constants (22 atoms): 2 s on 4 vCPUs (Intel Xeon).", "phonopy, phonon dispersion from given force constants (22 atoms): 1 s on 4 vCPUs (Intel Xeon).", "Together these used 59 vCPU-hours."]}}